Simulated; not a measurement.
{"formula": "Na2ScPuO6", "space_group": "R-3", "property": "relaxed structure and formation energy", "method": {"name": "r²SCAN+U (U = 1 eV on Pu)", "program": "dft", "known_error": "On 18 oxides and halides of Np and Pu in our tests, each left out of the fit of its elements' energies, it missed measured formation enthalpies by 0.04 eV per atom on average, but, partly against estimated enthalpies, it put some halides 0.05 to 0.27 too low."}, "notes": ["A learned potential took the relaxation's first steps, and DFT finished it. No distortion of lower symmetry was looked for, except any that an order of spins or orbitals brings, so the crystal may be unstable against one.", "The values with spin–orbit coupling rest on a further run, with no atom moved and the spins started along c. All the others leave it out.", "The hull is built from a list of measured and predicted phases of these elements, in the same method. Most of those were relaxed by a learned potential and then loosely by DFT, which in a few left the potential's cell as it was.", "The energies of the metals with a U, and of O₂, F₂ and Cl₂, each have a shift that is fitted to measured formation enthalpies.", "The density takes Pu's mass number as 244.", "Through its 9 O, Na shares faces with 1 Sc and 1 Pu, edges with 6 Na, 3 Sc and 3 Pu, and corners with 6 Na. Through its 6 O, Sc shares faces with 2 Na, edges with 6 Na, and corners with 6 Pu. Through its 6 O, Pu shares faces with 2 Na, edges with 6 Na, and corners with 6 Sc.", "The formation energy is relative to bcc Na, hcp Sc (ferromagnetic in r²SCAN, unlike the real metal; the moments lower that metal by about 40 meV per Sc atom), Pu's fitted energy and O₂'s fitted energy.", "Our list of phases has no other structure of this formula, so none was compared.", "The moments on plutonium are the spins alone, without the orbital moment, which opposes the spin and is usually as large or larger. The real moments on plutonium, and their order, may be quite different, or they may vanish.", "Plutonium has no stable isotope, so this crystal is radioactive.", "Its gap is called direct or indirect in the zone of the magnetic cell, which is twice as large as the crystal's primitive cell and folds its bands.", "The formation energy isn't corrected for spin–orbit coupling.", "In our tests on NpO₂ and PuO₂, the gap in r²SCAN+U was 0.9 to 1.4 eV too narrow (against the measured gaps in McCleskey et al., J. Appl. Phys. 113, 013515, 2013).", "With spin–orbit coupling a gap in r²SCAN+U is usually too narrow, so it needn't be nearer the real one than the gap without.", "r²SCAN+U can choose the wrong magnetic order, or give one to a crystal that really has none."], "caution": "Some of these results are doubtful; see the notes after them.", "values": {"formation_energy_eV_per_atom": -2.643, "energy_above_hull_meV_per_atom": 50, "band_gap_eV": 2.08, "gap_is_direct": false, "least_direct_gap_eV": 2.15, "density_g_per_cm3": 5.64, "volume_Å3_per_atom": 12.68, "magnetic_order": "antiferromagnetic", "kind_of_order_is_decided_in_this_method": true, "net_moment_μB_per_formula_unit": 0.0, "band_gap_with_spin_orbit_eV": 1.78, "dimensions_of_bonding": 3, "is_polar": false, "nearest_neighbours_Å": {"Pu–O": 2.0, "Sc–O": 2.1, "Na–O": 2.36}, "neighbours": {"Na": "9 O (3 at 2.36, 3 at 2.81 and 3 at 2.92 Å) [3 more O at 3.27 Å]", "Sc": "6 O at 2.10 Å [ScO₆ octahedron]", "Pu": "6 O at 2.00 Å [PuO₆ octahedron]", "O": "1 Pu at 2.00 Å, 1 Sc at 2.10 Å and 3 Na (1 at 2.36, 1 at 2.81 and 1 at 2.92 Å)"}, "shortest_distances_of_other_pairs_Å": {"Na–Pu": 3.43, "Na–Sc": 3.43, "Na–Na": 3.94, "Sc–Pu": 3.99}, "lowest_mixture_of_other_formulas": [{"formula": "Na2PuO4", "space_group": "Pbam", "share_of_atoms": 0.7, "formation_energy_eV_per_atom": -2.438, "structure_is_by_analogy": true}, {"formula": "Sc2O3", "space_group": "Ia-3", "share_of_atoms": 0.25, "formation_energy_eV_per_atom": -3.946, "structure_is_from": "the Materials Project"}, {"formula": "O2", "share_of_atoms": 0.05}], "energy_above_that_mixture_meV_per_atom": 50}, "structure": {"cell": {"a": 5.623, "c": 13.896}, "sites": [["Na", "6c", 0, 0, 0.2533], ["Sc", "3a", 0, 0, 0], ["Pu", "3b", 0, 0, 0.5], ["O", "18f", 0.0105, 0.424, 0.2488]], "relaxed_in": "r²SCAN+U (U = 1 eV on Pu)", "before_relaxation": {"source": "a calculated one from the Alexandria database", "space_group": "R-3", "cell": {"a": 5.685, "c": 14.086}, "sites": [["Na", "6c", 0, 0, 0.2525], ["Sc", "3a", 0, 0, 0], ["Pu", "3b", 0, 0, 0.5], ["O", "18f", 0.0099, 0.4279, 0.2486]]}}, "notes_on_the_results": {"notes": ["Occupations of the f shells' natural orbitals, out of 1 for each spin, with U = 1 eV on Pu: Pu, majority 0.99, 0.50 × 3, 0.23 × 2, 0.22 and minority 0.35 × 3, 0.21 × 2, 0.20, 0.00. These 5f orbitals are found without spin–orbit coupling, which would mix them, so the real states are combinations of them.", "The electrons with a U may settle in several states, and this is the lowest that a search found in this cell."]}, "run_times": {"relaxation_and_ground_state": ["The learned potential PET-OMat, first guess at the structure, which DFT may not use (10 atoms): 8 s on 4 vCPUs (Intel Xeon).", "r²SCAN+U single point, 7 runs: from 9 s (10 atoms, 4×4×4 k-mesh, light settings) to 38 s (20 atoms, 24 k-points, spin-polarised, light settings) on 4 vCPUs (Intel Xeon), summing to 2.9 min.", "r²SCAN+U single point, 6 runs (spin-polarised): from 10 s (10 atoms, 4×4×4 k-mesh) to 87 s (20 atoms, 200 k-points) on 16 vCPUs (Intel Xeon), summing to 2.6 min.", "r²SCAN+U search for the lowest filling of the orbitals, 2 runs (spin-polarised, light settings): 24 s (20 atoms, 12 k-points) and 1.8 min (10 atoms, 3×3×3 k-mesh) on 4 vCPUs (Intel Xeon).", "r²SCAN+U relaxation (10 atoms, 4×4×4 k-mesh, spin-polarised, 6 steps): 1.8 min on 4 vCPUs (Intel Xeon).", "r²SCAN+U single point with band energies, 4 runs (20 atoms, spin-polarised): from 22 s (24 k-points, bands at 14 k-points) to 1.9 min (200 k-points, bands at 69 k-points) on 16 vCPUs (Intel Xeon), summing to 5.7 min.", "r²SCAN+U+SOC single point with band energies, 2 runs (20 atoms, 24 k-points): 88 s (bands at 14 k-points) and 18 min (with a search for the band edges over many further k-points) on 16 vCPUs (Intel Xeon).", "Together these used 7.7 vCPU-hours."]}}